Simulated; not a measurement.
{"formula": "PuNi4Au", "space_group": "F-43m", "property": "plasma frequency and Fermi velocity", "method": {"name": "r²SCAN", "program": "The DFT code and BoltzTraP2 26.3.1", "known_error": "In our tests on 28 metals, its plasma frequencies missed the measured ones by 13% in the median and were mostly too high, most of all in the magnets Fe and FeSn, at 1.7 and 2.6 times the measured."}, "notes": ["BoltzTraP2 interpolated the bands from 219 irreducible k-points. The sums over the Fermi surface are at 300 K, without spin–orbit coupling, averaged over magnetic domains. The plasma frequency is Drude's, unscreened. All electrons are taken to have one mean free path λ, which isn't calculated. Correlations that make electrons heavier are left out.", "In reality an actinide's 5f bands are much changed by spin–orbit coupling and by correlation, which are left out, so these figures are only a rough guide wherever those bands reach the Fermi level.", "These are the figures of the magnetic order that is given, and can change much with that order.", "The remaining notes are on the crystal's structure and ground state.", "A partly filled 5f shell has several states in r²SCAN, and a calculation can end in one that is up to 0.1 eV per atom above the lowest, with another gap and another ranking of the magnetic orders. In our tests, r²SCAN's volumes for metals with moments on plutonium ran from 6% too small to 10% too large.", "The ground state's moments on plutonium are the spins alone, without the orbital moments that spin–orbit coupling brings. The real moments on plutonium, and their order, may be quite different, and in many such metals they vanish.", "DFT can miss strong correlation in the 5f bands of plutonium, so the real states at the Fermi level may be quite different.", "r²SCAN can give a metal moments that are too large, or that the real one lacks, and can choose the wrong order."], "caution": "The crystal's structure or ground state is in some doubt; see the notes after the results.", "structure": {"cell": {"a": 6.948}, "sites": [["Pu", "4a", 0, 0, 0], ["Ni", "16e", 0.6243, 0.6243, 0.6243], ["Au", "4c", 0.25, 0.25, 0.25]], "relaxed_in": "r²SCAN", "starting_structure": "a calculated one from the Alexandria database"}, "values": {"plasma_frequency_eV": 2.42, "rms_fermi_velocity_1e5_m_per_s": 2.49, "resistivity_times_mean_free_path_1e-16_ohm_m2": 23.9, "spin_polarisation_of_current_percent": -3}, "ground_state": {"method": "r²SCAN", "program": "dft", "energy_above_hull_meV_per_atom": 8, "magnetic_order": "ferrimagnetic"}, "notes_on_the_results": {"notes": ["The mean plasma frequency is 1.68 eV for the majority spin and 1.74 eV for the minority spin, which add in squares. In these sums the two spins have 0.41 and 0.10 states per eV and atom, with root-mean-square velocities of 1.92 and 4.12 × 10⁵ m/s. With one relaxation time, the current's spin polarisation is 3%, in favour of the minority spin.", "The remaining notes are on the crystal's structure and ground state.", "Spin–orbit coupling takes the ground state's density of states at the Fermi level from 0.54 to 0.71 per eV per atom. So large a change may come from a sharp peak, and is then unreliable."]}, "run_times": {"this_property": ["r²SCAN single point with band energies (6 atoms, 10×10×10 k-mesh, bands at 102 k-points, spin-polarised): 5.0 min on 4 vCPUs (Intel Xeon).", "r²SCAN single point with band energies, 2 runs (6 atoms, 10×10×10 k-mesh, spin-polarised): 54 s (bands at 320 k-points) and 1.9 min (bands at 219 k-points) on 16 vCPUs (Intel Xeon).", "BoltzTraP2, band interpolation and Boltzmann transport, 2 runs (6 atoms, 16 bands): 8 s (102 irreducible k-points) and 12 s (219 irreducible k-points) on 4 vCPUs (AMD EPYC).", "Together these used 66 vCPU-minutes."]}}